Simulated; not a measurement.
{"material": "amorphous Hf₈₀Fe₂₀", "nominal_atomic_percent": {"Fe": 20.0, "Hf": 80.0}, "how_its_cells_were_made": "The learned potential PET-OMat-S 1.0 cooled 6 melts of about 100 atoms (starting temperature 2300 to 2500 K) at 18 to 20 K/ps, with its pressure corrected to DFT's, to 45% of their starting temperature, and then to 300 K in a few ps. VASP, in r²SCAN at one k-point, with collinear spin from a ferromagnetic start, then relaxed each glass's atoms and volume at 0 K. So fast a quench leaves more disorder than a real glass has, and the composition may really crystallise or unmix.", "cell": "Number 6 of 6. One cell's values scatter about the glass's.", "atoms_in_the_cell": {"Fe": 20, "Hf": 80}, "structure": {"method": "A learned potential's quench, relaxed in r²SCAN by VASP.", "cubic_cell_side_angstrom": 12.586, "positions_angstrom": {"Fe": [[2.03, 9.5, 1.85], [2.52, 9.86, 7.4], [1.49, 6.53, 9.4], [7.77, 5.58, 8.32], [11.7, 5.49, 3.13], [5.36, 8.55, 5.16], [7.82, 5.7, 1.55], [8.42, 1.14, 7.28], [2.51, 6.5, 1.47], [6.52, 8.5, 0.95], [3.29, 0.57, 11.92], [1.99, 0.52, 5.08], [7.12, 4.73, 5.48], [5.09, 4.1, 11.22], [10.66, 1.68, 6.71], [6.85, 11.58, 10.33], [8.61, 2.75, 2.04], [5.49, 4.52, 7.17], [1.71, 3.28, 8.86], [9.68, 0.11, 2.99]], "Hf": [[8.85, 2.07, 4.53], [0.28, 4.58, 10.51], [0.65, 4.41, 0.98], [4.49, 5.22, 4.95], [10.98, 10.29, 3.73], [5.96, 7.06, 7.29], [9.2, 4.88, 3.73], [3.77, 7.67, 3.21], [5.86, 1.26, 11.19], [8.27, 10.68, 8.23], [3.69, 11.72, 1.71], [0.97, 8.66, 4.24], [5.72, 9.93, 2.94], [11.01, 6.05, 8.21], [0.15, 7.44, 1.5], [6.9, 0.4, 2.85], [3.44, 12.38, 7.09], [8.69, 6.71, 6.09], [1.55, 5.74, 4.01], [6.17, 0.25, 8.33], [10.21, 5.18, 0.83], [9.12, 11.91, 5.56], [1.04, 11.58, 3.08], [11.33, 12.12, 11.05], [3.41, 8.27, 9.37], [8.8, 10.56, 11.38], [8.74, 1.03, 9.91], [6.49, 3.7, 3.07], [0.58, 10.98, 6.11], [0.81, 1.45, 7.2], [6.0, 11.89, 5.47], [1.81, 1.5, 1.4], [4.05, 11.24, 10.26], [11.31, 7.02, 11.3], [3.3, 2.96, 6.51], [7.47, 3.65, 12.53], [11.04, 9.58, 9.72], [6.14, 11.2, 0.19], [11.21, 9.74, 0.55], [3.92, 8.87, 0.17], [1.31, 2.79, 4.09], [7.82, 9.38, 5.18], [11.6, 6.79, 5.37], [3.73, 5.02, 8.99], [0.92, 1.45, 10.72], [11.01, 12.21, 8.03], [6.18, 9.09, 10.52], [1.05, 8.64, 11.17], [6.54, 3.34, 9.18], [8.51, 7.54, 12.36], [2.94, 3.27, 11.84], [9.77, 7.69, 2.79], [1.14, 5.14, 7.16], [1.36, 11.34, 12.44], [4.11, 1.34, 3.84], [11.74, 0.69, 4.65], [8.52, 10.41, 2.02], [9.3, 4.91, 10.3], [10.77, 2.63, 11.97], [8.91, 3.77, 7.19], [5.06, 1.97, 1.1], [8.58, 7.78, 9.09], [11.52, 0.16, 1.23], [2.81, 6.21, 11.62], [1.12, 11.17, 9.21], [11.48, 3.74, 5.57], [11.24, 2.76, 8.88], [3.37, 10.41, 4.86], [6.25, 2.32, 6.07], [8.58, 0.6, 0.4], [11.17, 2.82, 2.55], [3.1, 7.53, 6.32], [3.69, 1.83, 9.3], [6.79, 6.99, 3.54], [5.38, 5.97, 0.92], [3.39, 4.09, 2.29], [10.49, 9.32, 6.71], [5.21, 9.95, 7.59], [6.25, 6.12, 10.53], [0.56, 8.26, 7.9]]}}, "density": {"method": "The volume that VASP's r²SCAN gave after the learned potential's quench.", "known_error": "Against 31 measured amorphous metals it was 3% high on average, and its root-mean-square error in a change was 9%.", "g_per_cm3": 12.8}}